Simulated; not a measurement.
{"formula": "Sc4GeAs2P", "space_group": "P2/m", "property": "electric field gradients and quadrupole couplings", "method": {"name": "r²SCAN", "program": "dft", "known_error": "In our tests on 74 crystals, 83 quadrupole couplings of various elements lay typically 10% from the measured ones, and within 25% four times in five, though small ones can be far off."}, "notes": ["The gradients are for atoms at rest. Vzz is the tensor's principal value of largest size. A coupling is the size of eQVzz/h, for the isotope's tabulated quadrupole moment Q (Stone, IAEA, INDC(NDS)-0833, 2021). A site's number counts its element's sites in the structure's order."], "caution": "Some of these results are doubtful; see the notes after them.", "values": {"sites": {"Sc1": {"Vzz_1e21_V_per_m2": -0.23, "asymmetry": 0.94, "isotope": "45Sc", "quadrupole_coupling_size_MHz": 1.24, "highest_NQR_line_MHz": 0.24}, "Sc2": {"Vzz_1e21_V_per_m2": 0.22, "asymmetry": 0.64, "isotope": "45Sc", "quadrupole_coupling_size_MHz": 1.18, "highest_NQR_line_MHz": 0.243}, "Ge": {"Vzz_1e21_V_per_m2": 7.77, "asymmetry": 0.36, "isotope": "73Ge", "quadrupole_coupling_size_MHz": 36.8, "highest_NQR_line_MHz": 6.07}, "As1": {"Vzz_1e21_V_per_m2": 2.21, "asymmetry": 0.25, "Vzz_axis": "at 70° to its shortest bond (to Sc)", "isotope": "75As", "quadrupole_coupling_size_MHz": 16.6, "highest_NQR_line_MHz": 8.39}, "As2": {"Vzz_1e21_V_per_m2": -0.68, "asymmetry": 0.66, "Vzz_axis": "along b", "isotope": "75As", "quadrupole_coupling_size_MHz": 5.12, "highest_NQR_line_MHz": 2.74}, "P": {"Vzz_1e21_V_per_m2": 0.39, "asymmetry": 0.1}}}, "structure": {"cell": {"a": 6.675, "b": 3.8, "c": 6.734, "beta": 108.97}, "sites": [["Sc", "2m", 0.2447, 0, 0.7436], ["Sc", "2n", 0.2512, 0.5, 0.2574], ["Ge", "1a", 0, 0, 0], ["As", "1e", 0.5, 0.5, 0], ["As", "1g", 0.5, 0, 0.5], ["P", "1f", 0, 0.5, 0.5]], "relaxed_in": "r²SCAN", "starting_structure": "a calculated one from the Alexandria database"}, "ground_state": {"method": "r²SCAN", "program": "dft", "energy_above_hull_meV_per_atom": 79, "magnetic_order": "none"}, "notes_on_the_results": {"notes": ["At As2, a coarser mesh of k-points changes the gradient by 5%.", "By Löwdin's projections, As1's p orbital along the axis of Vzz holds 1.35 electrons, and the two across it 1.38 each on average; As2's p orbital along the axis of Vzz holds 1.37 electrons, and the two across it 1.37 each on average. These counts move charge from anions to cations, so they compare only between sites with like neighbours, and to about 0.03 electron. In our tests an imbalance of under 0.2 electron followed the gradient poorly.", "At Sc1, Sc2, Ge and P, a coarser mesh of k-points may change the gradient by up to a quarter, or by 0.04 × 10²¹ V/m² where it is small.", "Where the asymmetry is near 1, Vzz's sign and axis say little."]}, "run_times": {"this_property": ["r²SCAN single point with electric field gradients, 2 runs (8 atoms): 19 s (1,152 k-points) and 36 s (2,376 k-points) on 16 vCPUs (AMD EPYC).", "r²SCAN single point (8 atoms, 560 k-points): 15 s on 16 vCPUs (AMD EPYC).", "Together these used 19 vCPU-minutes."]}}